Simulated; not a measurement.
{"formula": "LaWN3", "space_group": "R3c", "property": "elastic stiffness", "method": {"name": "r²SCAN, from the stresses under strains of about 1% with the atoms relaxed, at 0 K", "program": "dft", "known_error": "In our tests of r²SCAN on semiconductors and insulators without moments, the bulk modulus was typically 6% from the measured one (167 crystals), and the shear modulus 4%, mostly too high (57)."}, "notes": ["The constants are the independent ones, in Voigt's notation, with x along a and y in the plane of a and b.", "The first three moduli are a polycrystal's, as Hill's means of Reuss's and Voigt's bounds, and they give the sound speeds and the Debye temperature. The hydrostatic bulk modulus is a single crystal's, in the limit of zero pressure. The minimum conductivity is Cahill's estimate of what vibrations alone would carry in the same solid fully disordered, at high temperature, and isn't the crystal's.", "An elastically stable crystal can still have unstable vibrations.", "The values leave out spin–orbit coupling.", "The remaining notes are on the crystal's structure and ground state.", "The gap in r²SCAN is typically 20 to 30% too narrow, by our tests."], "caution": "Some of these results are doubtful; see the notes after them.", "values": {"bulk_modulus_GPa": 182, "shear_modulus_GPa": 57.1, "young_modulus_GPa": 155, "poisson_ratio": 0.36, "elastically_stable": true, "elastic_constants_GPa": {"C11": 346, "C12": 165, "C13": 91.9, "C33": 277, "C44": 46.5, "C14": 45.7}, "density_g_per_cm3": 9.34, "hydrostatic_bulk_modulus_GPa": 179, "bulk_modulus_bounds_GPa": [179, 185], "shear_modulus_bounds_GPa": [36.2, 77.9], "universal_anisotropy_index": 5.8, "bulk_over_shear_modulus": 3.19, "young_moduli_along_x_y_z_GPa": [151, 151, 244], "linear_compressibilities_along_x_y_z_per_TPa": [1.49, 1.49, 2.63], "longitudinal_sound_speed_km_per_s": 5.26, "transverse_sound_speed_km_per_s": 2.47, "mean_sound_speed_km_per_s": 2.78, "debye_temperature_K": 353, "minimum_lattice_thermal_conductivity_W_per_m_K": 1.0}, "structure": {"cell": {"a": 5.681, "c": 13.925}, "sites": [["La", "6a", 0, 0, 0], ["W", "6a", 0, 0, 0.2479], ["N", "18b", 0.0006, 0.4511, 0.0186]], "relaxed_in": "r²SCAN", "starting_structure": "a calculated one from the Materials Project"}, "ground_state": {"method": "r²SCAN", "program": "dft", "energy_above_hull_meV_per_atom": 0, "magnetic_order": "none"}, "notes_on_the_results": {"notes": ["The crystal is so anisotropic that its polycrystal's shear modulus, and what follows from that, is only a rough guide."]}, "run_times": {"this_property": ["r²SCAN relaxation in a fixed cell for the elastic constants, 3 runs (10 atoms, 5×5×5 k-mesh): from 14 s (7 steps) to 19 s (6 steps) on 16 vCPUs (AMD EPYC), summing to 48 s.", "r²SCAN relaxation in a fixed cell for the elastic constants, 2 runs (10 atoms, 5×5×5 k-mesh): 16 s (4 steps) and 1.9 min (6 steps) on 4 vCPUs (AMD EPYC).", "Together these used 21 vCPU-minutes."]}}